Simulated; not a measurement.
{"material": "amorphous In₆₀W₁₈Al₁₁Hf₁₁ oxide", "family": "amorphous oxide semiconductors", "design": {"base": "In", "second": "Hf", "second_percent": 11, "third": "W", "third_percent": 18, "fourth": "Al", "fourth_percent": 11}, "nominal_atomic_percent": {"Al": 3.89, "Hf": 3.89, "In": 21.24, "O": 64.6, "W": 6.37}, "method": "One cell of this glass, which learned potentials quenched from the melt and DFT then relaxed. One cell's values scatter about the glass's. Springs kept the hot anions from pairing. So fast a quench leaves more disorder than a real glass has, and the composition may really crystallise or unmix. VASP then calculated the cells in r²SCAN+rVV10 at one k-point, without spin. A cell counts as relaxed if no force is over 0.15 eV/Å. A learned potential proposes how the ions follow a strain or a field, and directions in which it slides are pinned. That can leave one cell's modulus a fifth too high. The moduli are Voigt's averages, an upper bound. Neighbours are counted within 1.32 times the cation's usual distance to its three nearest anions, and their means are over the cations. The mean bond length averages each kind of bond's median. The formation energy is from the elements' crystals and molecules, whose runs had their own cutoff and k-meshes, with no correction. The electrons' responses are plain r²SCAN's. The spectrum is of independent electrons on a finer mesh, with the empty bands raised by HSE06's shift. Tauc's line is fitted where α is 30,000 to 200,000 per cm, and no gap is given where it ends well below the cells' lowest transitions. The index is at 633 nm, from ε∞ in a finite field, with that spectrum's dispersion.", "check_against_measurements": {"summary": "Against measurements on dense films and bulk glasses of oxides and oxynitrides, this method's mean error, and its root-mean-square error in a change, were: density 1% low and 5% (45 cases); Young's modulus 18% low and 21% (29 cases); index 1% high and 3% (34 cases); dielectric constant κ 3% low and 37% (76 cases); Tauc gap 13% low and 23% (31 cases, and 1 with no value). Over amorphous materials of all sorts, they were 1% high and 2% for 50 bond lengths, and 1% high and 13% for 53 coordination numbers. No formation energy or thermal conductivity was compared.", "properties": {"density": {"bar": "met", "least_change_taken_as_resolved": "12%"}, "Young's modulus": {"bar": "missed, with an error in a change of 21% (23% among films), against a bar of 11% and 64% for predicting no change", "least_change_taken_as_resolved": "26%"}, "refractive index": {"bar": "missed, with an error in a change of 4.1% among films, against a bar of 3.5% and 19% for predicting no change", "least_change_taken_as_resolved": "7%"}, "dielectric constant κ": {"bar": "missed, with an error in a change of 37% (45% among films), against a bar of 15% and 90% for predicting no change", "least_change_taken_as_resolved": "57%"}, "mean bond length": {"bar": "missed, with an error in a change of 2.7% among films, against a bar of 2% and 22% for predicting no change", "least_change_taken_as_resolved": "4%"}, "mean coordination number": {"bar": "missed, with an error in a change of 13% (15% among films), against a bar of 10% and 69% for predicting no change", "least_change_taken_as_resolved": "17%"}}}, "atoms_in_the_cell": {"Al": 4, "Hf": 4, "In": 22, "O": 65, "W": 6}, "density_g_per_cm3": 6.76, "youngs_modulus_gpa": 98.025, "mean_coordination": 5.528, "mean_bond_length_angstrom": 2.07, "formation_energy_ev_per_atom": -2.254, "bulk_modulus_gpa": 96.799, "shear_modulus_gpa": 36.818, "failures": [], "structure_from_the_learned_potential": {"cubic_cell_side_angstrom": 11.093, "positions_angstrom": {"Al": [[10.326, 3.703, 8.957], [8.148, 5.546, 2.063], [4.76, 2.297, 10.99], [9.627, 6.628, 8.446]], "Hf": [[3.095, 8.24, 0.539], [7.339, 4.714, 9.71], [7.3, 7.672, 11.008], [2.329, 9.375, 7.238]], "In": [[3.888, 0.618, 2.469], [10.968, 8.899, 10.177], [1.999, 0.069, 10.663], [8.672, 3.935, 6.392], [4.974, 9.899, 5.563], [5.441, 10.282, 9.588], [7.195, 2.465, 1.62], [1.781, 5.976, 8.794], [9.429, 8.398, 2.63], [1.834, 3.163, 10.98], [7.639, 1.532, 7.995], [8.537, 10.758, 10.957], [0.707, 5.812, 2.445], [10.103, 2.893, 0.854], [5.963, 1.932, 5.121], [5.273, 7.366, 8.082], [4.596, 5.502, 0.154], [1.369, 0.944, 5.025], [0.152, 0.724, 8.263], [10.409, 8.983, 5.78], [2.514, 6.752, 5.66], [1.995, 9.111, 3.338]], "O": [[1.299, 9.394, 0.551], [3.684, 9.807, 10.498], [8.627, 8.072, 4.701], [7.965, 2.002, 5.901], [2.993, 0.327, 6.544], [2.102, 7.377, 2.164], [7.305, 3.581, 8.023], [4.629, 0.529, 4.42], [9.971, 10.538, 9.41], [7.916, 5.542, 5.26], [1.388, 5.534, 4.361], [10.365, 4.064, 5.135], [2.232, 1.362, 8.834], [3.079, 1.467, 0.654], [0.861, 2.442, 6.646], [9.217, 7.739, 7.11], [7.391, 1.465, 3.558], [4.317, 5.802, 5.191], [3.749, 3.726, 10.649], [0.036, 8.713, 3.821], [5.116, 7.286, 3.275], [0.876, 4.179, 9.398], [1.005, 7.986, 6.557], [3.778, 3.078, 7.187], [6.586, 9.629, 0.816], [1.422, 9.92, 8.912], [9.77, 2.193, 8.152], [7.456, 7.646, 2.132], [3.969, 5.066, 2.161], [6.276, 9.691, 3.749], [9.174, 8.767, 0.37], [9.77, 6.355, 2.248], [5.102, 7.554, 0.654], [2.781, 6.592, 10.551], [10.419, 1.36, 4.243], [8.838, 10.597, 5.742], [1.934, 2.93, 4.354], [4.72, 1.314, 9.45], [0.685, 4.04, 1.405], [3.18, 7.281, 7.724], [7.176, 6.304, 7.574], [4.454, 9.571, 7.651], [2.007, 0.075, 3.278], [4.011, 9.504, 2.147], [1.714, 5.068, 6.825], [5.42, 1.52, 1.39], [8.651, 3.841, 2.092], [8.791, 1.293, 1.007], [6.334, 3.284, 10.843], [0.052, 7.128, 9.17], [5.099, 3.466, 4.116], [5.595, 0.983, 7.011], [6.466, 8.506, 9.369], [7.204, 0.262, 9.494], [0.391, 1.632, 10.758], [8.48, 6.592, 9.747], [9.2, 3.868, 10.29], [3.112, 8.852, 5.171], [9.012, 10.433, 3.0], [6.711, 5.282, 3.12], [7.176, 5.698, 0.557], [9.835, 4.993, 7.825], [5.589, 5.799, 9.482], [6.105, 8.071, 6.026], [0.575, 10.633, 6.44]], "W": [[0.999, 3.907, 5.555], [3.805, 1.482, 7.784], [7.711, 7.148, 6.022], [5.819, 8.682, 2.37], [4.997, 5.207, 3.618], [8.85, 0.552, 4.281]]}}, "structure_relaxed_by_dft": {"cubic_cell_side_angstrom": 11.049, "positions_angstrom": {"Al": [[10.285, 3.672, 8.91], [8.097, 5.563, 2.057], [4.751, 2.298, 10.918], [9.601, 6.603, 8.398]], "Hf": [[3.097, 8.183, 0.547], [7.341, 4.711, 9.599], [7.29, 7.644, 10.958], [2.308, 9.342, 7.213]], "In": [[3.885, 0.651, 2.459], [10.919, 8.848, 10.144], [1.985, 0.063, 10.65], [8.607, 3.928, 6.331], [4.972, 9.895, 5.569], [5.426, 10.253, 9.559], [7.151, 2.536, 1.62], [1.796, 5.942, 8.773], [9.403, 8.364, 2.621], [1.838, 3.148, 10.917], [7.643, 1.467, 7.936], [8.52, 10.738, 10.957], [0.719, 5.78, 2.434], [10.07, 2.893, 0.87], [5.926, 1.948, 5.107], [5.223, 7.356, 8.066], [4.647, 5.447, 0.166], [1.347, 0.94, 4.99], [0.153, 0.717, 8.246], [10.346, 8.958, 5.758], [2.51, 6.743, 5.644], [1.996, 9.091, 3.327]], "O": [[1.295, 9.333, 0.573], [3.68, 9.773, 10.494], [8.593, 8.01, 4.697], [7.946, 1.973, 5.85], [2.956, 0.333, 6.507], [2.12, 7.342, 2.178], [7.245, 3.516, 7.953], [4.607, 0.538, 4.394], [9.91, 10.484, 9.372], [7.784, 5.497, 5.181], [1.386, 5.522, 4.355], [10.311, 4.06, 5.108], [2.244, 1.384, 8.807], [3.077, 1.483, 0.641], [0.851, 2.435, 6.637], [9.175, 7.714, 7.08], [7.33, 1.484, 3.527], [4.307, 5.786, 5.212], [3.742, 3.723, 10.559], [0.041, 8.706, 3.809], [5.109, 7.227, 3.282], [0.866, 4.157, 9.355], [0.985, 7.952, 6.524], [3.818, 3.056, 7.124], [6.592, 9.583, 0.847], [1.414, 9.894, 8.898], [9.722, 2.167, 8.115], [7.436, 7.558, 2.139], [3.875, 5.043, 2.16], [6.278, 9.638, 3.776], [9.142, 8.732, 0.382], [9.748, 6.336, 2.223], [5.106, 7.517, 0.665], [2.806, 6.546, 10.51], [10.364, 1.36, 4.197], [8.777, 10.566, 5.721], [1.937, 2.922, 4.335], [4.726, 1.301, 9.403], [0.704, 4.024, 1.385], [3.145, 7.288, 7.712], [7.235, 6.208, 7.566], [4.403, 9.576, 7.663], [1.993, 0.097, 3.228], [4.019, 9.46, 2.163], [1.73, 5.04, 6.814], [5.417, 1.516, 1.353], [8.642, 3.867, 2.091], [8.744, 1.324, 1.035], [6.296, 3.321, 10.779], [0.065, 7.082, 9.143], [4.991, 3.437, 4.117], [5.594, 0.909, 6.961], [6.455, 8.483, 9.323], [7.188, 0.271, 9.489], [0.376, 1.614, 10.697], [8.48, 6.577, 9.718], [9.158, 3.845, 10.239], [3.112, 8.844, 5.167], [8.937, 10.381, 2.967], [6.614, 5.165, 3.006], [7.14, 5.672, 0.518], [9.77, 4.96, 7.791], [5.575, 5.789, 9.409], [6.069, 8.047, 6.08], [0.565, 10.587, 6.421]], "W": [[0.996, 3.901, 5.538], [3.797, 1.463, 7.747], [7.657, 7.095, 6.007], [5.806, 8.646, 2.379], [4.928, 5.183, 3.605], [8.784, 0.563, 4.248]]}}, "run_times": ["melt and quench on the learned potential PET-MAD-S 1.6 (with VASP's single points, to correct its pressure), 6 runs (96 to 101 atoms): 2,743 to 3,484 s each on 16 vCPUs (AMD EPYC).", "r²SCAN+rVV10 relaxation in VASP, 6 runs (96 to 101 atoms): 1,017 to 9,132 s each on 16 vCPUs (AMD EPYC, Intel Xeon).", "r²SCAN response to a field in VASP, 4 runs (96 to 101 atoms): 1,482 to 2,402 s each on 16 vCPUs (AMD EPYC).", "r²SCAN+rVV10 force constants in VASP, 4 runs (96 to 101 atoms): 687 to 1,541 s each on 16 vCPUs (AMD EPYC, Intel Xeon).", "r²SCAN+rVV10 elastic constants in VASP, 6 runs (96 to 101 atoms): 1,521 to 2,824 s each on 16 vCPUs (AMD EPYC, Intel Xeon).", "HSE06 levels in VASP, 4 runs (96 to 101 atoms): 233 to 386 s each on 16 vCPUs (AMD EPYC, Intel Xeon).", "r²SCAN optical spectrum in VASP, 4 runs (96 to 101 atoms): 1,301 to 2,868 s each on 16 vCPUs (AMD EPYC, Intel Xeon)."]}